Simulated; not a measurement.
{"formula": "Y3Mg", "space_group": "P4/mmm", "property": "magnetic ground state among collinear orders", "method": {"name": "r²SCAN", "program": "dft", "known_error": "On metals with no moment on V to Ni or in an f shell in our tests, it told rightly whether a magnet has a net moment or is an antiferromagnet in 4 of 7, gave moments to 7 of 18 that have no magnetic order, and made weak magnets' moments several times too large. Its competing phases and elements may have used any of our builds. Put on one zero, their energies agreed within 0.13 meV per atom in nine of ten, but about one magnetic run in fifty ended in another state."}, "notes": ["The moments are spins alone, and a site's is that within a sphere whose radius is about 0.4 of its atom's shortest bond.", "A label such as Y1 counts that element's sites, in the structure's order.", "The polarisation is averaged over about 0.1 eV.", "r²SCAN can give a metal moments that are too large, or that the real one lacks, and can choose the wrong order."], "caution": "Some of these results are doubtful; see the notes after them.", "structure": {"cell": {"a": 3.735, "c": 8.833}, "sites": [["Y", "1a", 0, 0, 0], ["Y", "2h", 0.5, 0.5, 0.2783], ["Mg", "1b", 0, 0, 0.5]], "relaxed_in": "r²SCAN", "starting_structure": "a calculated one from the Alexandria database"}, "values": {"magnetic_order": "ferromagnetic", "kind_of_order_is_decided_in_this_method": true, "net_moment_μB_per_formula_unit": 0.7, "magnetisation_T": 0.066, "site_moments_μB": {"Y1": 0.22, "Y2": [0.27, -0.12]}, "spin_polarisation_at_fermi_level_percent": 7, "list_of_orders": [{"order": "spins opposed in half of the Y2–Y2 pairs at 3.72 Å", "energy_meV_per_magnetic_atom": -3.6}, {"order": "parallel spins (0.3 to 0.6 μB on Y)", "energy_meV_per_magnetic_atom": 0}, {"order": "spins opposed in half of the Y1–Y2 pairs at 3.62 Å, half of the Y1–Y1 pairs at 3.72 Å and half of the Y2–Y2 pairs at 3.72 Å", "energy_meV_per_magnetic_atom": 1.9}]}, "ground_state": {"method": "r²SCAN", "program": "dft", "energy_above_hull_meV_per_atom": 31}, "notes_on_the_results": {"notes": ["By their coarse meshes of k-points, the list's energies can be several meV off.", "This is the lowest state found from 14 collinear starts. The list's distances and energies, per magnetic atom, are from rougher runs with fewer k-points, on the structure relaxed from parallel spins. With the two compared states relaxed and with the full k-points, none of them lies lower. The list leaves out further states, from +14.2 up. The atoms that count as magnetic here are 2/3 of the Y.", "In its magnetic order, a distortion shifts atoms by up to 0.03 Å, which is averaged out in the structure that is given."]}}